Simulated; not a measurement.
{"material": "amorphous Y₂O₃", "defect": "Sn in place of Y", "method": "These results are calculated by density functional theory, in the hybrid HSE06 unless a key names another functional. The film is modelled by 6 periodic cells, with no surface, which were chosen from 12 for a low energy and a wide gap. First the learned potential PET-MAD-S 1.6 quenched them from the melt at about 600 K/ps, with springs to keep hot anions from pairing. r²SCAN then aged each by keeping whichever of over 100 local disturbances lowered it, and r²SCAN+rVV10 relaxed it to zero stress. Plain r²SCAN then relaxed its atoms once more. Each site is a random Y atom of a cell. The film only relaxes about the defect, and isn't melted or annealed with it, so an impurity that was there during growth may be bonded otherwise. Our plane-wave PAW DFT code relaxed each charge at fixed volume and spin, first in r²SCAN (500 eV) from distorted starts and from the neighbouring charges' structures, and then in HSE06 (450 eV) from the best of those, at the k-point (¼, ¼, ¼), with Γ too for the band edges. Spin–orbit coupling and zero-point motion are left out. Charged cells have Kumagai and Oba's correction, and vertical levels that of Gake et al., both in our own code, with the film's dielectric constants from perturbation theory in r²SCAN, at Γ in one to three of its cells.", "known_error": "In our tests, mostly on vacancies, H and main-group guests in oxides and nitrides, a site's thermodynamic level in HSE06 moved by 0.05 eV in VASP at the same structures (root mean square), by 0.2 in a cell four times as large, and by 0.2 with 60% more starts, which moved a mean of six sites by 0.1. Most hardly moved, and a few by 1 eV or more. Those starts moved HSE06's vertical levels by 0.4 eV, and formation energies in both HSE06 and r²SCAN by 0.2, apart from two sites in Si₃N₄. Where we compared them, HSE06's gaps of such cells lay from about 1.5 eV under measured ones (SiO₂ and AlN) to about 1 over (Nb₂O₅), so whether a level near an edge is in a real film's gap isn't settled.", "check_against_measurements": "In HSE06, eleven vertical levels in amorphous oxides were 0.9 eV from measured absorption, photoemission and detrapping energies (root mean square), which misses our bar of 0.6, though an absorption also has the attraction that these leave out. The error in a change was 1.2 eV, against 2.1 for predicting none. HSE06's thermodynamic levels in two silicate glasses failed against redox potentials in melts: under 80% of pairs were in order, and changes were worse than predicting none. A melt compensates each charge and these cells don't, and the errors follow the defect's charge, by about 1 eV for each unit.", "definitions": "A level is the Fermi level at which two relaxed charges are equal in energy, whatever barrier lies between them. A vertical level keeps the atoms of its first charge, and has no attraction between electron and hole. Each method's edges are its own highest filled and lowest empty levels of the same cell with nothing added. They can be tail states, and they and the film's own traps can lie on the miscoordinated atoms that a fast quench leaves. U is the level at which a charge gains an electron less that at which it loses one. It is given only at sites where every carrier is on or beside the defect, and the spin on the Sn changes in both steps with no bond between anions made or broken, so its mean needn't be the difference of the mean levels. A carrier counts as spread if under about half of it lies in a sphere of 15 atoms' volume. So small a cell can't hold a shallow, hydrogen-like state. A state with no unpaired electron is spin-restricted. Each method has its own state of each charge, which is the lowest that it found, except that one with a spread carrier has to be 0.7 eV lower to count, and one with a carrier trapped elsewhere 0.5 eV. Charges that weren't tried can be lower, as the film itself can trap further carriers. A bond is any contact within 0.45 Å of the covalent radii's sum that no third atom bridges at over 80°. Formation energies have the Fermi level at the method's own valence edge, and exchange atoms with grey Sn and hcp Y. They leave out what the glass itself gained, where undoing the defect shows a gain. If the Sn held all the change, its formal valence would be the charge plus 3. An atom's spin or share is that in its Voronoi cell.", "charges_tried": ["+1", "0", "−1"], "site": "5 of 6", "place_angstrom": [5.84, 4.29, 4.56], "bonds_of_the_Y_that_was_there_in_r2scan": "O at 2.14, O at 2.22, O at 2.23, O at 2.26, O at 2.38, O at 2.39 Å", "the_host_cells_atoms_by_number_of_bonds_in_r2scan": {"O": {"3": 5, "4": 52, "5": 5, "6": 1}, "Y": {"5": 7, "6": 26, "7": 9}}, "structure_before_relaxing_made_from_the_r2scan_host": {"lattice_angstrom": [[11.606, -0.071, -0.115], [-0.07, 11.748, 0.019], [-0.113, 0.019, 11.492]], "positions_angstrom": {"O1": [10.02, 11.46, 0.29], "O2": [5.83, 6.68, 4.53], "O3": [5.12, 6.99, 0.14], "O4": [5.86, 2.16, 5.34], "O5": [7.75, 8.79, 0.05], "O6": [5.95, 8.96, 6.65], "O7": [10.16, 11.5, 8.87], "O8": [7.33, 9.49, 8.81], "O9": [3.07, 3.75, 8.38], "O10": [5.1, 6.6, 9.06], "O11": [9.35, 2.87, 2.49], "O12": [8.07, 8.99, 4.51], "O13": [7.64, 5.45, 11.16], "O14": [9.3, 3.18, 8.11], "O15": [1.24, 4.76, 2.59], "O16": [7.51, 0.63, 9.1], "O17": [7.93, 6.79, 2.24], "O18": [1.16, 11.25, 11.47], "O19": [6.03, 9.17, 2.44], "O20": [0.23, 3.73, 6.17], "O21": [3.71, 4.1, 11.32], "O22": [0.75, 6.33, 7.71], "O23": [4.55, 1.02, 8.85], "O24": [3.56, 6.6, 2.32], "O25": [1.36, 7.39, 4.32], "O26": [1.28, 2.33, 0.4], "O27": [5.48, 4.69, 6.63], "O28": [10.47, 6.17, 4.54], "O29": [8.05, 6.95, 6.63], "O30": [3.5, 7.1, 6.79], "O31": [1.9, 6.81, 10.3], "O32": [2.93, 2.12, 5.91], "O33": [4.46, 9.83, 8.83], "O34": [0.55, 2.98, 9.22], "O35": [1.55, 0.53, 8.9], "O36": [5.76, 4.65, 2.21], "O37": [11.71, 2.28, 3.41], "O38": [7.71, 11.38, 6.36], "O39": [3.32, 11.13, 2.91], "O40": [9.93, 2.49, 11.21], "O41": [8.01, 4.54, 4.17], "O42": [1.34, 8.44, 1.75], "O43": [7.36, 2.76, 0.34], "O44": [10.38, 8.77, 10.64], "O45": [3.64, 4.59, 4.29], "O46": [10.52, 8.72, 7.36], "O47": [6.99, 11.58, 0.38], "O48": [9.33, 1.84, 5.33], "O49": [1.23, 9.65, 5.9], "O50": [4.47, 11.13, 6.07], "O51": [4.02, 9.57, 11.51], "O52": [10.23, 5.37, 1.35], "O53": [5.89, 11.7, 3.49], "O54": [3.1, 2.28, 2.96], "O55": [11.45, 0.51, 6.31], "O56": [3.75, 8.88, 4.64], "O57": [10.14, 8.36, 1.98], "O58": [1.7, 9.36, 8.74], "O59": [6.21, 3.4, 9.33], "O60": [-1.37, 5.92, 9.82], "O61": [0.49, 11.15, 2.89], "O62": [3.98, 0.79, 0.1], "O63": [8.89, 11.62, 3.09], "Y64": [11.05, 4.48, 8.16], "Y65": [1.29, 2.04, 7.31], "Y66": [5.9, 6.76, 6.98], "Y67": [10.87, 0.44, 4.15], "Y68": [3.0, 7.7, 0.5], "Y69": [3.5, 4.34, 1.99], "Y70": [5.75, 9.66, 4.62], "Y71": [9.14, 1.1, 7.5], "Y72": [5.92, 11.11, 7.82], "Y73": [2.93, 10.94, 10.0], "Y74": [8.73, 1.19, 1.16], "Y75": [2.66, 2.59, 10.25], "Y76": [5.09, 10.95, 1.5], "Y77": [8.31, 9.07, 6.86], "Y78": [11.31, 3.44, 1.38], "Y79": [1.81, 3.44, 4.46], "Y80": [5.71, 8.55, 10.22], "Y81": [5.97, 1.46, 10.52], "Y82": [1.9, 9.57, 3.72], "Y83": [8.55, 10.51, 10.28], "Y84": [10.03, 3.69, 4.56], "Y85": [9.22, 7.06, 0.11], "Y86": [4.16, 0.9, 4.5], "Y87": [3.44, 6.72, 4.57], "Y88": [11.41, 0.99, 10.36], "Y89": [11.44, 9.84, 0.88], "Y90": [5.53, 5.09, 10.64], "Y91": [0.03, 6.72, 2.7], "Y92": [8.31, 6.74, 4.47], "Y93": [8.25, 9.46, 2.32], "Y94": [2.88, 5.96, 8.52], "Y95": [0.21, 10.6, 7.73], "Y96": [4.86, 2.85, 7.46], "Y97": [8.44, 3.7, 10.05], "Y98": [0.1, 7.53, 6.05], "Y99": [5.78, 7.0, 2.2], "Y100": [7.98, 4.49, 1.81], "Y101": [2.11, 0.73, 1.7], "Y102": [7.55, 0.89, 4.58], "Y103": [3.33, 9.3, 6.91], "Y104": [0.04, 7.68, 9.42], "Sn105": [5.84, 4.29, 4.56]}}, "gap_in_hse06_ev": 5.01, "gap_in_r2scan_ev": 3.98, "levels": [{"charges": "+1/0", "above_valence_edge_in_hse06_ev": 4.0, "below_conduction_edge_in_hse06_ev": 1.01, "above_valence_edge_in_r2scan_ev": 3.17}, {"charges": "0/−1", "above_valence_edge_in_hse06_ev": 2.59, "below_conduction_edge_in_hse06_ev": 2.42, "above_valence_edge_in_r2scan_ev": 1.84}, {"charges": "+1/−1", "above_valence_edge_in_hse06_ev": 3.3, "below_conduction_edge_in_hse06_ev": 1.71, "above_valence_edge_in_r2scan_ev": 2.5}], "vertical_levels": [{"from_charge": "0", "to_charge": "+1", "above_valence_edge_in_hse06_ev": 1.57, "below_conduction_edge_in_hse06_ev": 3.44}, {"from_charge": "0", "to_charge": "−1", "above_valence_edge_in_hse06_ev": 4.25, "below_conduction_edge_in_hse06_ev": 0.76}, {"from_charge": "−1", "to_charge": "0", "above_valence_edge_in_hse06_ev": 1.08, "below_conduction_edge_in_hse06_ev": 3.93}], "u_by_charge_in_hse06_ev": {"0": -1.41}, "states_in_hse06": [{"charge": "+1", "unpaired_electrons": 0, "lowest_of_the_charges_tried_at_fermi_levels": "below 3.30 eV", "formation_energy_in_r2scan_ev": 2.96, "correction_included_in_hse06_ev": 0.07, "bonds_of_the_added_Sn": "O at 1.99, O at 2.07, O at 2.08, O at 2.08, O at 2.10, O at 2.21 Å", "unpaired_electrons_tried_in_either_method": [0], "starts": {"HSE06": 1, "r²SCAN": 8}, "largest_force_ev_per_angstrom": 0.018, "relaxed_positions_of_atoms_that_moved_over_0.15_angstrom": {"O4": [5.87, 2.39, 5.03], "O9": [3.58, 4.19, 8.76], "O10": [5.13, 6.76, 8.99], "O14": [9.49, 3.04, 8.22], "O21": [4.07, 3.81, 11.5], "O23": [4.41, 1.33, 8.94], "O27": [5.75, 4.7, 6.51], "O34": [0.87, 2.96, 9.09], "O35": [1.49, 0.37, 8.84], "O36": [5.8, 4.55, 2.49], "O45": [3.78, 4.57, 4.38], "O55": [11.44, 0.37, 6.24], "O59": [6.43, 3.42, 9.24], "O60": [-1.4, 5.76, 9.78], "Y64": [11.19, 4.38, 8.15], "Y65": [1.26, 1.84, 7.23], "Y75": [2.82, 2.6, 10.24], "Y90": [5.48, 5.07, 10.41], "Y94": [2.87, 6.22, 8.57], "Y96": [4.91, 3.01, 7.52], "Y97": [8.58, 3.8, 10.07], "Y104": [-0.07, 7.57, 9.45]}}, {"charge": "0", "unpaired_electrons": 1, "carriers": "on or beside the defect", "formation_energy_in_r2scan_ev": 6.13, "bonds_of_the_added_Sn": "O at 2.01, O at 2.12, O at 2.13, O at 2.13, O at 2.17 Å", "atoms_with_most_spin": [{"atom": "Sn105", "spin": 0.42}, {"atom": "O36", "spin": 0.11, "from_the_added_atom_angstrom": 2.1, "bonds": "Sn at 2.13, Y at 2.26, Y at 2.28, Y at 2.35 Å"}], "unpaired_electrons_tried_in_either_method": [1], "starts": {"HSE06": 1, "r²SCAN": 17}, "largest_force_ev_per_angstrom": 0.015, "relaxed_positions_of_atoms_that_moved_over_0.15_angstrom": {"O2": [5.83, 6.56, 4.43], "O4": [5.94, 1.48, 6.13], "O9": [3.62, 4.19, 8.8], "O10": [5.14, 6.75, 8.93], "O14": [9.48, 3.06, 8.23], "O21": [4.12, 3.76, 11.49], "O23": [4.37, 1.31, 9.02], "O27": [5.78, 4.6, 6.41], "O33": [4.47, 9.99, 8.78], "O34": [0.86, 2.99, 9.09], "O35": [1.48, 0.39, 8.85], "O38": [7.82, 11.25, 6.35], "O50": [4.27, 11.02, 6.01], "O55": [11.48, 0.35, 6.23], "O59": [6.46, 3.42, 9.28], "O60": [-1.39, 5.77, 9.76], "Y64": [11.18, 4.38, 8.12], "Y65": [1.26, 1.85, 7.23], "Y72": [5.89, 11.24, 7.65], "Y75": [2.83, 2.62, 10.22], "Y90": [5.48, 5.08, 10.41], "Y94": [2.87, 6.17, 8.55], "Y96": [5.04, 2.93, 7.56], "Y97": [8.59, 3.81, 10.08], "Sn105": [5.88, 4.39, 4.42]}}, {"charge": "−1", "unpaired_electrons": 0, "carriers": "on or beside the defect", "lowest_of_the_charges_tried_at_fermi_levels": "above 3.30 eV", "formation_energy_in_r2scan_ev": 7.97, "correction_included_in_hse06_ev": 0.08, "bonds_of_the_added_Sn": "O at 2.05, O at 2.19, O at 2.19, O at 2.27, Y at 3.40, Y at 3.46 Å", "other_minima": [{"uncorrected_energy_over_this_in_hse06_ev": 0.11, "unpaired_electrons": 0}], "unpaired_electrons_tried_in_either_method": [0, 2], "starts": {"HSE06": 2, "r²SCAN": 30}, "largest_force_ev_per_angstrom": 0.027, "relaxed_positions_of_atoms_that_moved_over_0.15_angstrom": {"O2": [5.8, 7.02, 4.42], "O4": [6.06, 1.39, 6.32], "O9": [3.64, 4.22, 8.81], "O10": [5.15, 6.75, 8.9], "O14": [9.46, 3.11, 8.23], "O16": [7.37, 0.56, 9.14], "O21": [4.15, 3.75, 11.5], "O23": [4.32, 1.37, 9.06], "O27": [5.75, 4.57, 6.25], "O32": [3.05, 2.25, 6.01], "O34": [0.87, 3.0, 9.08], "O35": [1.47, 0.39, 8.84], "O36": [5.82, 4.72, 2.36], "O38": [7.89, 11.2, 6.41], "O50": [4.22, 11.04, 6.08], "O53": [5.89, 11.62, 3.62], "O55": [11.67, 0.34, 6.13], "O59": [6.48, 3.44, 9.27], "Y64": [11.18, 4.38, 8.11], "Y65": [1.33, 1.86, 7.22], "Y66": [5.86, 6.7, 6.8], "Y70": [5.71, 9.46, 4.57], "Y71": [8.93, 1.12, 7.61], "Y72": [5.89, 11.18, 7.64], "Y75": [2.83, 2.65, 10.23], "Y90": [5.48, 5.1, 10.39], "Y94": [2.88, 6.18, 8.55], "Y96": [5.06, 2.94, 7.55], "Y97": [8.61, 3.86, 10.1], "Y102": [7.54, 0.79, 4.71], "Sn105": [5.9, 3.82, 4.35]}}]}